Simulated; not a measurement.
{"material": "TaPd2", "structure_type": "space group Immm", "space_group": "Immm (71)", "method": "Plane-wave PAW DFT, on a perfect, fully ordered crystal. r²SCAN, PBEsol and RPBE each relaxed it at 0 K within its space group, and searched its primitive cell for a lower electronic or magnetic state. Each keeps its own lattice. The main method is r²SCAN, whose lattice and moments any further method takes, with no such search. Spin–orbit coupling is left out unless it's named. Each film or square line is a flawless single crystal at 295 K, with the bulk's bands, and with walls that are assumed to scatter every electron diffusely. Grain boundaries, liners, surface states and confinement are left out, so the narrowest widths only show that model's limit. It's solved in the relaxation-time approximation, in which each state takes the transport time of the nearest patch of the Fermi surface in the bulk's full Boltzmann solution for scattering by phonons. A mean is over 192 evenly spread orientations, as for long grains in series.", "lab_check": "This model passed its lab check on elemental metals' films. With diffuse faces the main method differed from 16 measured rises in resistivity of thin single-crystal films, of 6 elemental metals and nearly all from one laboratory, by 39% on average (12 too low), where our limit for passing is 50%, and gave about half of the one magnet's. It differed from 12 less certain values by a factor of 1.5 on average. An earlier study of this model missed a stricter limit on more films. Lines are unchecked. No compound has a firm check.", "conventional_cell_by_method": {"r²SCAN": {"a_A": 2.881, "b_A": 3.8335, "c_A": 8.4477}, "PBEsol": {"a_A": 2.848, "b_A": 3.8399, "c_A": 8.3801}, "RPBE": {"a_A": 2.9252, "b_A": 3.8842, "c_A": 8.5674}}, "primitive_cell_in_r²SCAN": {"vectors_A": [[-1.4405, 1.9168, 4.2238], [1.4405, -1.9168, 4.2238], [1.4405, 1.9168, -4.2238]], "fractional_sites": [["Ta", 0.0, 0.0, 0.0], ["Pd", 0.3349, 0.3349, 0.0], ["Pd", 0.6651, 0.6651, 0.0]]}, "largest_difference_from_a_fuller_solution_on_the_Cartesian_axes_at_5_to_20_nm_percent": {"r²SCAN": 3.8, "PBEsol": 4.0, "RPBE": 4.2, "r²SCAN with spin–orbit coupling": 4.1}, "widths_nm": [2, 3, 4, 5, 7, 10, 15, 20, 30, 50], "mean_resistivity_uohm_cm": {"r²SCAN": {"bulk": 18.4, "film": [49.1, 40.0, 35.1, 32.0, 28.3, 25.4, 23.0, 21.8, 20.6, 19.7], "line": [83.3, 62.5, 51.9, 45.4, 37.8, 32.0, 27.4, 25.1, 22.7, 20.9]}, "PBEsol": {"bulk": 16.1, "film": [44.8, 36.2, 31.6, 28.7, 25.3, 22.6, 20.4, 19.3, 18.1, 17.3], "line": [78.0, 57.9, 47.7, 41.5, 34.3, 28.8, 24.4, 22.3, 20.1, 18.4]}, "RPBE": {"bulk": 19.1, "film": [50.0, 40.8, 35.8, 32.7, 29.0, 26.0, 23.7, 22.5, 21.3, 20.3], "line": [84.8, 63.6, 52.8, 46.2, 38.5, 32.7, 28.0, 25.7, 23.4, 21.6]}, "r²SCAN with spin–orbit coupling": {"bulk": 19.0, "film": [51.0, 41.5, 36.4, 33.2, 29.3, 26.3, 23.8, 22.6, 21.3, 20.3], "line": [86.9, 65.1, 53.9, 47.1, 39.2, 33.1, 28.3, 25.9, 23.5, 21.6]}}, "least_and_most_of_the_orientations_tried_in_r²SCAN_uohm_cm": {"film": {"5 nm": [16.7, 59.2], "10 nm": [14.9, 45.4], "20 nm": [13.9, 37.5]}, "line": {"5 nm": [24.8, 76.3], "10 nm": [19.2, 53.6], "20 nm": [16.0, 42.0]}}, "by_top_face_in_r²SCAN_uohm_cm": {"(001), with the current along [100]": {"film": {"5 nm": 16.7, "10 nm": 14.9, "20 nm": 13.9}, "line": {"5 nm": 26.9, "10 nm": 19.9, "20 nm": 16.3}}, "(001), with the current at right angles to [100]": {"film": {"5 nm": 19.5, "10 nm": 16.1, "20 nm": 14.2}, "line": {"5 nm": 29.3, "10 nm": 20.7, "20 nm": 16.4}}, "(100), with the current along [010]": {"film": {"5 nm": 20.9, "10 nm": 16.9, "20 nm": 14.7}, "line": {"5 nm": 29.3, "10 nm": 20.7, "20 nm": 16.4}}, "(100), with the current at right angles to [010]": {"film": {"5 nm": 44.7, "10 nm": 38.3, "20 nm": 34.4}, "line": {"5 nm": 74.1, "10 nm": 53.1, "20 nm": 41.6}}, "(010), with the current along [100]": {"film": {"5 nm": 23.3, "10 nm": 18.0, "20 nm": 15.3}, "line": {"5 nm": 26.9, "10 nm": 19.9, "20 nm": 16.3}}, "(010), with the current at right angles to [100]": {"film": {"5 nm": 59.2, "10 nm": 45.4, "20 nm": 37.5}, "line": {"5 nm": 74.1, "10 nm": 53.1, "20 nm": 41.6}}, "(110), with the current along [1-10]": {"film": {"5 nm": 21.8, "10 nm": 17.2, "20 nm": 14.8}, "line": {"5 nm": 27.3, "10 nm": 20.0, "20 nm": 16.3}}, "(110), with the current at right angles to [1-10]": {"film": {"5 nm": 52.9, "10 nm": 41.9, "20 nm": 35.9}, "line": {"5 nm": 74.8, "10 nm": 53.6, "20 nm": 42.0}}, "(101), with the current along [010]": {"film": {"5 nm": 21.5, "10 nm": 17.1, "20 nm": 14.7}, "line": {"5 nm": 29.6, "10 nm": 20.9, "20 nm": 16.5}}, "(101), with the current at right angles to [010]": {"film": {"5 nm": 48.9, "10 nm": 38.7, "20 nm": 33.4}, "line": {"5 nm": 76.1, "10 nm": 52.5, "20 nm": 40.1}}, "(011), with the current along [100]": {"film": {"5 nm": 22.5, "10 nm": 17.6, "20 nm": 15.1}, "line": {"5 nm": 27.2, "10 nm": 20.1, "20 nm": 16.4}}, "(011), with the current at right angles to [100]": {"film": {"5 nm": 52.8, "10 nm": 40.1, "20 nm": 33.3}, "line": {"5 nm": 67.5, "10 nm": 47.5, "20 nm": 37.1}}, "(111), with the current along [1-10]": {"film": {"5 nm": 21.5, "10 nm": 17.1, "20 nm": 14.8}, "line": {"5 nm": 27.3, "10 nm": 20.1, "20 nm": 16.3}}, "(111), with the current at right angles to [1-10]": {"film": {"5 nm": 52.1, "10 nm": 40.7, "20 nm": 34.6}, "line": {"5 nm": 75.2, "10 nm": 52.5, "20 nm": 40.6}}}, "mean_resistivity_of_a_10_nm_line": {"range_across_methods_as_percent_of_their_mean": 14.0, "over_copper's_in_the_same_functional": {"r²SCAN": 3.94, "PBEsol": 3.58, "RPBE": 3.76, "r²SCAN with spin–orbit coupling": 4.08}}, "mean_resistivity_of_a_5_nm_line": {"range_across_methods_as_percent_of_their_mean": 13.0, "over_copper's_in_the_same_functional": {"r²SCAN": 3.13, "PBEsol": 2.89, "RPBE": 2.99, "r²SCAN with spin–orbit coupling": 3.25}}, "run_times": ["r²SCAN relaxation of the crystal, with a search for lower electronic states, in the DFT code (3 atoms): 540 s on 32 vCPUs (Intel Xeon).", "PBEsol relaxation of the crystal, with a search for lower electronic states, in the DFT code (3 atoms): 476 s on 32 vCPUs (AMD EPYC).", "RPBE relaxation of the crystal, with a search for lower electronic states, in the DFT code (3 atoms): 753 s on 32 vCPUs (AMD EPYC).", "r²SCAN phonons and phonon-limited resistivity, in the DFT code (3 atoms): 259 s on one H100.", "PBEsol phonons and phonon-limited resistivity, in the DFT code (3 atoms): 123 s on one H100.", "RPBE phonons and phonon-limited resistivity, in the DFT code (3 atoms): 169 s on one H100.", "r²SCAN with spin–orbit coupling phonons and phonon-limited resistivity, in the DFT code (3 atoms): 1,169 s on one H100."]}